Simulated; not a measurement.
{"formula": "Na2TlInCl6", "space_group": "R3", "property": "refractive index and optical absorption", "method": {"name": "r²SCAN+rVV10 by independent particles, moved to HSE06's gap, without excitons, local fields, phonons or spin–orbit coupling", "program": "dft", "known_error": "In our tests on 54 crystals with direct gaps over 1.2 eV, it missed the refractive index measured below the gap by 3% on average, while Abbe numbers were about a quarter too high, and absorption near the edge was often only half the measured."}, "notes": ["If p, d or f levels of Tl form a band edge, spin–orbit coupling mixes them, which can brighten a weak or forbidden transition, though not one that parity forbids.", "The onsets rest on HSE06's gap, which is too narrow in such halides, and leave out excitons, which lower a real edge and so take back part of that error. In our tests on five, that gap lay from 1.5 eV under the measured edge of absorption to 0.3 above it.", "In our tests on five halides of Tl or Pb, HSE06's gap with the coupling was 0.4 to 1.0 eV narrower than the measured one.", "Coordinates of k are in the reciprocal axes of the conventional cell.", "The remaining notes are on the crystal's structure and ground state.", "Without spin–orbit coupling, the gap in r²SCAN+rVV10 of a halide of Tl or Pb is typically about 10% too narrow."], "structure": {"cell": {"a": 6.964, "c": 19.107}, "sites": [["Na", "3a", 0, 0, 0], ["Na", "3a", 0, 0, 0.4795], ["Tl", "3a", 0, 0, 0.1954], ["In", "3a", 0, 0, 0.6717], ["Cl", "9b", -0.0008, 0.3052, 0.7428], ["Cl", "9b", 0.0243, 0.6095, 0.2544]], "relaxed_in": "r²SCAN+rVV10", "starting_structure": "a calculated one from the Alexandria database"}, "values": {"refractive_index_at_long_wavelengths": 1.78, "electronic_permittivity": 3.17, "refractive_index_at_589_nm": 1.82, "refractive_index_at_589_nm_by_polarisation": {"across c": 1.82, "along c": 1.81}, "birefringence_at_long_wavelengths": 0.011, "birefringence_at_589_nm": 0.011, "abbe_number": 28, "onset_of_direct_absorption_at_1_per_μm_eV": 4.43, "onset_above_band_gap_eV": 0.08, "onset_of_direct_absorption_at_10_per_μm_eV": 4.5, "direct_absorption_at_589_nm_per_μm": 0, "efficiency_of_an_ideal_solar_cell_0.5_μm_thick_by_direct_absorption_percent": 0.0}, "ground_state": {"method": "r²SCAN+rVV10", "program": "dft", "energy_above_hull_meV_per_atom": 33, "magnetic_order": "none"}, "notes_on_the_results": {"notes": ["Every transition is moved up by 0.66 eV, which makes the least direct gap 4.43 eV, as in HSE06. The band gap in HSE06 is 4.35 eV, and without phonons nothing is absorbed between the two.", "The transition across r²SCAN+rVV10's least direct gap, at the zone-boundary point k = (0, 0, 1.5), is weak: its Kane energy 2|p|²/m is 0.84 eV, as a mean over polarisations (0.00 across c and 2.5 along c). The first transition at that point whose mean Kane energy is 1 eV or more lies 1.01 eV higher. But absorption is strong just above that gap, so the transition across the least direct gap doesn't describe the edge.", "The polarisations' onsets lie close together: their spread, from where one reaches 1 per μm to where all do, is 0.05 eV.", "Up to 11 eV, the mean ε₂, smoothed by 0.1 eV, has peaks of 1.7 at 4.6 eV, 2.6 at 6.1 eV, 6.0 at 7.6 eV and 4.2 at 9.9 eV.", "Spin–orbit coupling, which is left out, narrows the band gap by 0.06 eV, but hardly changes the least direct one."]}, "run_times": {"this_property": ["HSE06 single point with band energies (10 atoms, 25 k-points, bands at 5 k-points): 23 s on 16 vCPUs (Intel Xeon).", "r²SCAN+rVV10 single point with independent-particle optics (10 atoms, 4×4×4 k-mesh, 92 bands, k·p interpolation between the k-points): 50 s on 4 vCPUs (Intel Xeon).", "r²SCAN+rVV10 single point with independent-particle optics (10 atoms, 4×4×4 k-mesh, 1 k-point for the optics, 25 empty bands): 58 s on 4 vCPUs (Intel Xeon).", "Together these used 13 vCPU-minutes."]}}